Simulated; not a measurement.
{"formula": "Ta2NiS5", "space_group": "Cmcm", "property": "an insulator's gap by self-consistent GW, with excitons in the screening", "method": {"name": "QSGW with the vertex, starting from the crystal as relaxed in HSE06", "program": "Our DFT code; VASP 6.6.1", "in_general": "Quasiparticle self-consistent GW, with a vertex that adds the attraction between electrons and holes to its screening, and so removes most of plain QSGW's excess. A like method missed measured gaps by 0.3 eV on average over 101 crystals (Großmann and colleagues, 2025). Spin–orbit coupling and phonons, which both narrow gaps, are left out. Our DFT code calculates the first step and VASP the further cycles. Our own scripts extrapolate the first step in plane waves and k-points, add the cycles' change, corrected for their coarse mesh, and interpolate onto denser bands."}, "structure": {"cell": {"a": 3.425, "b": 13.745, "c": 15.118}, "sites": [["Ni", "4c", 0, 0.2005, 0.25], ["Ta", "8f", 0, 0.2765, 0.61], ["S", "4c", 0, 0.8078, 0.25], ["S", "8f", 0, 0.1024, 0.1343], ["S", "8f", 0, 0.3378, 0.0505]], "relaxed_in": "HSE06", "starting_structure": "a calculated one from the Materials Project"}, "values": {"band_gap_by_QSGW_with_the_vertex_in_eV": null, "least_direct_gap_by_QSGW_with_the_vertex_in_eV": null}, "notes_on_the_results": {"notes": ["QSGW with the vertex: no result. The electrons did not reach self-consistency.", "Its first step, G₀W₀ from HSE06 by our DFT code, gives a gap of 0.46 eV without spin–orbit coupling, with a numerical error of about ±0.06 eV. If the gap lies between d levels of Ni, it is among the least sure in GW, and two starts can differ by over 0.5 eV. Spin–orbit coupling on Ta can narrow the gap by tenths of an eV or more where its p or d states form a band edge, above all a degenerate one."]}, "run_times": {"this_calculation": ["Our DFT code, G₀W₀@HSE06 quasiparticle energies with their ground state, 3 runs (16 atoms): from 33 s (3 k-points, 971 bands, 105 eV screening cutoff) to 1.7 min (3 k-points, 1,814 bands, 165 eV screening cutoff) on 16 vCPUs, summing to 3.5 min.", "Our DFT code, G₀W₀@HSE06 quasiparticle energies with their ground state, 2 runs (16 atoms): 87 s (3 k-points, 3,489 bands, 260 eV screening cutoff) and 90 s (40 k-points, 882 bands, 100 eV screening cutoff) on 60 vCPUs (AMD EPYC).", "Our DFT code, G₀W₀@HSE06 quasiparticle energies with their ground state (16 atoms, 3 k-points, 882 bands, 100 eV screening cutoff): 35 s on 4 vCPUs (AMD EPYC).", "Our DFT code, r²SCAN single point with band energies (16 atoms, 160 k-points, bands at 1 k-point): 19 s on 4 vCPUs (AMD EPYC)."]}}